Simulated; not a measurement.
{"what": "Modifying a surface, as before an etch: OH replaced by F, on GaN(0001), with OH on three in four of the top Ga atoms and H₂O on the rest", "coverage": "6 exchanges in the cell, which is 5.7 per nm², or 1/2 for each (1×1) cell of the unreconstructed face", "series": "The coverage changes, through 1, 3, 6 and 9 in the cell.", "method": "Plane-wave PAW DFT in our DFT code, with a smooth cutoff centred on 570 eV, a Γ-centred 2×2 mesh, a dipole correction, and Gaussian smearing of 0.02 eV, extrapolated to zero. Slabs and gases were relaxed in r²SCAN+rVV10. RPBE, rev-vdW-DF2 and HSE06 are single points on the r²SCAN+rVV10 structures and lattice, and of those only rev-vdW-DF2 has dispersion. The cell keeps the untreated lattice, so a modified layer can be strained. Energies have no zero-point, thermal or spin–orbit terms, and none is a barrier. Each slab's energy had a search for lower electronic states, spin-polarised ones included (a lighter one in HSE06). Each gas is the lowest of a few shapes, in each functional's own lowest spin, which needn't be the measured ground state.", "starting_surface": "Ga₄₈H₂₄N₄₈O₁₂, over 104.9 Å². The slab was cut from the bulk crystal, with 4 bilayers, and H on three in four of the back's N atoms, which fills its bands. The lowest 2 bilayers and those H are held. The top's arrangement is the lowest in DFT of several that annealing with the learned potential PET-MAD-S proposed. The slab is undoped, so the field of the crystal's spontaneous polarisation isn't screened by carriers.", "search": "Basin hopping with short anneals, on the learned potentials PET-MAD-XS and PET-MAD-S (1.6), which have no spin, tried 5,396 structures, with the added atoms on the surface, in its bonds and beneath it. The lowest structures with other added elements were also tried here, first on a learned potential. The surface's own atoms could move, but none was added or lost beyond the exchange, which fixes only the net composition. A structure didn't count if a molecule had come off (but for a hydride that hydrogen bonds hold), if two like added atoms had bonded, if one lay among the held atoms, or if it stood over 6 Å above the starting top. DFT calculated 16 of them and relaxed 16, with PET-MAD-S choosing the optimiser's steps. The lowest in this cell needn't be the real surface's form, nor one that it can reach.", "known_errors": "This surface's values haven't been checked against measurements. On elemental metals, r²SCAN+rVV10 overbound 14 measured adatoms by a mean 12% of their bonds (0.41 eV), and RPBE erred by 5%. Against nine measured enthalpies of reactions among main-group gases, the bare electronic energies were off by a mean 2% (0.16 eV) in r²SCAN+rVV10, 8% in RPBE, 5% in rev-vdW-DF2 and 2% in HSE06. Against four of tungsten's fluorides, which also lack spin–orbit coupling, r²SCAN+rVV10 overbound by a mean 7% (0.9 eV). Removal energies haven't been checked against measurements, and aren't etch rates. They can jump by several eV between coverages, with how well the hole heals. Of about 1,600 whose remaining atoms another calculation also reached, a fifth were over 10% lower with the rest in its lowest known form. RPBE's removal energies can be far below the others'. In one test each on Si, TiN and HfO₂, relaxing the slabs in RPBE at its own volume raised them by 1, 5 and 19% (up to 0.65 eV), which closed under a fifth of that difference. A second search, twice as hard and from another seed, ended over 0.05 eV a cell above or below the first in 3 of 78 plain overlayers, and in 33 of 76 rebuilt layers. Those 33 differed by a median 3% of the mean reaction energy (0.04 eV), and four by over 10%. On the same structures and one k-point, VASP differed from our DFT code by a mean 0.7% in both 173 reaction energies (0.01 eV) and 100 removal energies (0.03 eV).", "lowest_structure_in_r²SCAN+rVV10": "The added atoms lie on the surface, and break none of its back bonds.", "reaction_energies_eV (negative is downhill)": [{"reaction": "OH(surface) + HF(g) → F(surface) + H₂O(g)", "mean_from_the_starting_surface": {"r²SCAN+rVV10": -0.27, "RPBE": -0.37, "rev-vdW-DF2": -0.23, "HSE06": -0.31}, "methods_on_its_sign": "they agree", "mean_from_3_to_6_in_the_cell": {"r²SCAN+rVV10": -0.22, "RPBE": -0.31, "rev-vdW-DF2": -0.18, "HSE06": -0.25}}, {"reaction": "OH(surface) + 1/2 F₂(g) → F(surface) + 1/2 O₂(g) + 1/2 H₂(g)", "mean_from_the_starting_surface": {"r²SCAN+rVV10": -0.6, "RPBE": -0.7, "rev-vdW-DF2": -0.52, "HSE06": -0.6}, "methods_on_its_sign": "they agree"}], "taking_off_an_atom": {"about": "The energy to take one atom of the surface into the gas, alone or with ligands from within 5 Å. PET-MAD-S ranked up to 12 unlike atoms that have enough within that reach, mostly with only their own and the nearest others, and DFT relaxed what the easiest of those left behind. That had no further search, so each value is an upper bound on its reaction's energy in this cell. A lone atom was taken from a modified site. Bonds and moves are net changes, since a like atom can drop into the hole. Only these products were tried.", "from_this_surface": [{"leaves_as": "GaF₃(g)", "its_unpaired_electrons_in_r²SCAN+rVV10": 0, "energy_eV": {"r²SCAN+rVV10": 7.05, "RPBE": 5.03, "rev-vdW-DF2": 6.34, "HSE06": 6.11}, "methods_on_the_sign": "they agree", "bonds_cut": {"Ga–N": 3, "Ga–F": 2}, "its_ligands": "It had 1 of its 3 ligands, and took 2 from other atoms.", "atoms_tried": 3, "largest_move_of_the_rest_Å": 1.88}]}, "the_modified_layer": {"about": "All in r²SCAN+rVV10, as means over each group. For the surface's own atoms, two numbers are the values before and after the modification. Bonds are judged by distance. A back bond joins two of the starting surface's atoms, other than H and terminal groups, and counts as broken once it's 25% longer or another atom has gone into it. ICOHP (more negative for a stronger covalent bond, and not a bond energy) and the bond order ICOBI come from our DFT code's own, still provisional projection, and compare only between bonds of the same elements. Bader's charges are left out where their basins are in doubt. Löwdin's depend on the projection, and show only trends.", "added_atoms": [{"atoms": "6 F, bonded to 1 Ga", "height_over_those_Å": 1.76, "Bader_charge_e": -0.76, "Löwdin_charge_e": -0.5, "F–Ga": {"length_Å": 1.786, "ICOHP_eV": -6.74, "ICOBI": 0.61}}], "lowest_and_highest_added_atom_over_the_starting_top_Å": [-0.63, -0.61], "mean_distance_to_the_nearest_like_added_atom_Å": {"F": 2.92}, "the_surface's_atoms": [{"atoms": "6 Ga, bonded to 1 F of the added atoms", "rise_Å": -0.02, "Bader_charge_e": [1.74, 1.78], "change_of_Löwdin_charge_e": 0.07, "back_bonds_an_atom": {"before": 3.0, "kept": 3.0}, "kept_back_bonds": {"to": "N", "length_Å": [1.943, 1.939], "ICOHP_eV": [-5.68, -5.68], "ICOBI": [0.661, 0.657]}}], "broken_back_bonds_in_the_cell": 0}, "levels_eV": {"about": "The edges are the highest filled and lowest empty levels on the mesh, from the vacuum over the top face. The whole slab's are often states of its untreated back, so the upper half's take only levels with a third or more of their weight above about the starting slab's middle, and can jump by 1 eV or more as a level crosses that share. They are a thin slab's, which may be surface states, and aren't the bulk's ionisation energy or electron affinity.", "edges": {"r²SCAN+rVV10": {"before": {"whole_slab": [-6.54, -3.9], "upper_half": [-6.54, -3.06]}, "after": {"whole_slab": [-7.6, -4.95], "upper_half": [-7.6, -4.09]}}, "HSE06": {"before": {"whole_slab": [-7.14, -3.73], "upper_half": [-7.14, -2.93]}, "after": {"whole_slab": [-8.23, -4.81], "upper_half": [-8.23, -4.0]}}}, "rise_of_the_vacuum_level_over_the_held_atoms'_potential": {"r²SCAN+rVV10": 1.05, "RPBE": 1.01, "rev-vdW-DF2": 1.01, "HSE06": 1.08}}, "other_structures": {"others_that_r²SCAN+rVV10_relaxed_to_within_0.01_to_0.2_eV_a_cell": 7, "some_with_other_sites_or_bonds (which needn't be the next lowest)": [{"r²SCAN+rVV10_energy_above_this_one_eV_a_cell": 1.47, "added_atoms": "6 F bonded to 1 Ga. Broken bonds of the surface's own: 1."}]}, "structure": {"about": "Relaxed in r²SCAN+rVV10, in Cartesian Å, and without its 81 deepest atoms.", "cell": [[11.006, 0.0, 0.0], [-5.503, 9.531, 0.0], [0.0, 0.0, 31.0]], "added": ["F 6.98 0.15 13.13", "F 1.88 5.97 13.13", "F 4.89 8.18 13.13", "F 7.13 6.30 13.10", "F 7.49 3.03 13.10", "F -0.87 4.98 13.10"], "others": ["H 5.41 4.84 13.66", "H 9.61 2.27 13.66", "H -1.27 7.19 13.65", "H -4.36 8.76 13.52", "H 1.51 4.16 13.52", "H 5.60 1.37 13.51", "H -2.70 8.69 13.38", "H 0.62 2.76 13.38", "H 4.83 2.84 13.38", "O -3.57 9.25 13.21", "O 1.54 3.23 13.21", "O 4.77 1.81 13.21", "O 4.73 4.33 13.20", "O -0.61 1.93 13.20", "O -1.37 8.03 13.20", "Ga 4.61 4.76 11.42", "Ga -0.92 1.62 11.42", "Ga -0.94 7.92 11.41", "Ga 7.31 0.01 11.37", "Ga 1.84 6.32 11.37", "Ga 4.61 7.96 11.37", "Ga 7.33 6.34 11.33", "Ga 7.35 3.18 11.33", "Ga -0.93 4.78 11.33", "Ga -3.66 9.50 11.31", "Ga 1.81 3.19 11.31", "Ga 4.61 1.60 11.31", "N 0.91 7.92 10.79", "N 3.69 6.36 10.79", "N 9.16 0.02 10.79", "N 0.92 1.57 10.75", "N 3.68 0.01 10.75", "N 3.65 3.18 10.75", "N 6.42 4.75 10.71", "N -1.82 3.18 10.70", "N -1.85 6.36 10.70", "N 0.91 4.76 10.69", "N 6.42 1.60 10.69", "N -4.58 7.94 10.69"]}, "run_times": ["r²SCAN+rVV10 relaxation of the starting surface in our DFT code, with other functionals' single points (132 atoms): 542 s on 16 vCPUs (AMD EPYC).", "r²SCAN+rVV10 relaxations of a gas in our DFT code, with other functionals' single points, 6 runs (2 to 4 atoms): 29 to 1,851 s each on 8 vCPUs (AMD EPYC, Intel Xeon).", "r²SCAN+rVV10 relaxations with the treatment undone, in our DFT code (132 atoms): 662 s on 16 vCPUs (AMD EPYC).", "HSE06 single points in our DFT code, from r²SCAN+rVV10's states, 2 runs (126 to 132 atoms): 793 to 1,866 s each on 32 vCPUs (AMD EPYC, Intel Xeon).", "basin hopping on the learned potentials PET-MAD-XS and PET-MAD-S (1.6), 2 runs (126 atoms): 1,896 to 2,937 s each on 16 vCPUs (AMD EPYC).", "r²SCAN+rVV10 relaxations of a coverage's candidates in our DFT code, with other functionals' single points (126 atoms): 2,240 s on 16 vCPUs (AMD EPYC).", "relaxations with a learned potential, and not DFT, 3 runs (126 atoms): 1 to 2 s each on one shared H100.", "r²SCAN+rVV10 relaxations of the surfaces that products leave behind, in our DFT code, with other functionals' single points (122 atoms): 1,063 s on 16 vCPUs (Intel Xeon)."]}